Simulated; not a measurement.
{"formula": "Ba3FeNb2O9", "space_group": "C2/m", "property": "infrared spectrum", "method": {"name": "r²SCAN+U (U = 2.5 eV on Fe), from the harmonic vibrations at Γ and the Born charges, with those charges from Berry phases, and with the electronic permittivity in HSE06", "program": "dft", "known_error": "In our tests of r²SCAN on 200 measured infrared and Raman lines of 41 crystals, half of the frequencies were within 1.6% and nine in ten within 7%, soft ones worst, but no intensity was compared with a measurement; none of those tests was on a magnet."}, "notes": ["By symmetry, the optical modes are 9Ag + 6Bg, seen in Raman spectra alone; and 11Au + 16Bu, seen in infrared spectra alone.", "Only a few kinds of bond are examined in naming a mode's motion, so it may also stretch others.", "The magnetic order has less symmetry than the atoms, and the modes are averaged over its domains, so any splitting that it causes is left out.", "The lines are at their harmonic, transverse frequencies. Stability away from Γ wasn't calculated. Intensities are areas, averaged over directions and for a mole of the formula as it's written. A relative one has the largest as 100, and is null where symmetry forbids the line. Brackets give the direction of the field that is absorbed. Only the main shares of the kinetic energy are given.", "The remaining notes are on the crystal's structure and ground state.", "In our tests on oxides, the gap in r²SCAN with a U missed measured ones by 0.5 eV on average, and was about as often too wide as too narrow.", "r²SCAN+U can choose the wrong magnetic order, or give one to a crystal that really has none.", "With a U, an order of the d orbitals can distort a crystal far more than it really does."], "caution": "Some of these results are doubtful; see the notes after them.", "structure": {"cell": {"a": 10.094, "b": 5.762, "c": 7.151, "beta": 90.28}, "sites": [["Ba", "2a", 0, 0, 0], ["Ba", "4i", 0.3346, 0, 0.6649], ["Fe", "2c", 0, 0, 0.5], ["Nb", "4i", 0.3333, 0, 0.176], ["O", "2b", 0, 0.5, 0], ["O", "4e", 0.25, 0.25, 0], ["O", "4i", 0.1746, 0, 0.3222], ["O", "8j", 0.0858, 0.2569, 0.6774]], "relaxed_in": "r²SCAN+U (U = 2.5 eV on Fe)", "starting_structure": "a calculated one, made by putting other elements into a structure from the Materials Project or the Crystallography Open Database and relaxing it with the learned potential PET-OMat"}, "values": {"infrared_active_lines": 27, "strongest_line_cm-1": 186, "its_intensity_km_per_mol": 2685, "total_intensity_km_per_mol": 19339, "highest_polar_longitudinal_frequency_cm-1": 785, "lines": [{"frequency_cm-1": 94, "symmetry": "Bg", "relative_intensity": null, "raman_active": true, "kinetic_energy": "Ba 89%"}, {"frequency_cm-1": 96, "symmetry": "Bu (⊥ b)", "relative_intensity": 4, "raman_active": false, "kinetic_energy": "Ba 94%"}, {"frequency_cm-1": 98, "symmetry": "Ag", "relative_intensity": null, "raman_active": true, "kinetic_energy": "Ba 93%"}, {"frequency_cm-1": 99, "symmetry": "Ag", "relative_intensity": null, "raman_active": true, "kinetic_energy": "Ba 94%"}, {"frequency_cm-1": 107, "symmetry": "Bu (⊥ b)", "relative_intensity": 0, "raman_active": false, "kinetic_energy": "Ba 96%"}, {"frequency_cm-1": 109, "symmetry": "Au (∥ b)", "relative_intensity": 0, "raman_active": false, "kinetic_energy": "Ba 93%"}, {"frequency_cm-1": 131, "symmetry": "Bu (⊥ b)", "relative_intensity": 34, "raman_active": false, "kinetic_energy": "Ba 46%, O 34%, Nb 15%"}, {"frequency_cm-1": 133, "symmetry": "Au (∥ b)", "relative_intensity": 51, "raman_active": false, "kinetic_energy": "Ba 46%, O 42%"}, {"frequency_cm-1": 133, "symmetry": "Bu (⊥ b)", "relative_intensity": 30, "raman_active": false, "kinetic_energy": "Ba 47%, O 32%, Nb 17%"}, {"frequency_cm-1": 147, "symmetry": "Au (∥ b)", "relative_intensity": 28, "raman_active": false, "kinetic_energy": "O 67%, Fe 22%"}, {"frequency_cm-1": 151, "symmetry": "Bu (⊥ b)", "relative_intensity": 10, "raman_active": false, "kinetic_energy": "O 85%"}, {"frequency_cm-1": 152, "symmetry": "Au (∥ b)", "relative_intensity": 0, "raman_active": false, "kinetic_energy": "O 99%"}, {"frequency_cm-1": 153, "symmetry": "Bg", "relative_intensity": null, "raman_active": true, "kinetic_energy": "O 74%, Nb 17%"}, {"frequency_cm-1": 163, "symmetry": "Ag", "relative_intensity": null, "raman_active": true, "kinetic_energy": "O 72%, Nb 22%"}, {"frequency_cm-1": 171, "symmetry": "Bg", "relative_intensity": null, "raman_active": true, "kinetic_energy": "O 99%"}, {"frequency_cm-1": 181, "symmetry": "Au (∥ b)", "relative_intensity": 74, "raman_active": false, "kinetic_energy": "O 71%"}, {"frequency_cm-1": 186, "symmetry": "Bu (⊥ b)", "relative_intensity": 100, "raman_active": false, "kinetic_energy": "O 56%, Nb 23%, Fe 18%"}, {"frequency_cm-1": 214, "symmetry": "Bu (⊥ b)", "relative_intensity": 43, "raman_active": false, "kinetic_energy": "Fe 75%, O 24%"}, {"frequency_cm-1": 227, "symmetry": "Au (∥ b)", "relative_intensity": 7, "raman_active": false, "kinetic_energy": "Fe 48%, Nb 29%, O 21%"}, {"frequency_cm-1": 231, "symmetry": "Bu (⊥ b)", "relative_intensity": 10, "raman_active": false, "kinetic_energy": "Fe 57%, Nb 21%, O 20%"}, {"frequency_cm-1": 250, "symmetry": "Bu (⊥ b)", "relative_intensity": 21, "raman_active": false, "kinetic_energy": "O 87%"}, {"frequency_cm-1": 255, "symmetry": "Au (∥ b)", "relative_intensity": 0, "raman_active": false, "kinetic_energy": "O 96%"}, {"frequency_cm-1": 263, "symmetry": "Au (∥ b)", "relative_intensity": 25, "raman_active": false, "kinetic_energy": "O 90%"}, {"frequency_cm-1": 263, "symmetry": "Ag", "relative_intensity": null, "raman_active": true, "kinetic_energy": "Nb 73%, O 23%"}, {"frequency_cm-1": 272, "symmetry": "Bg", "relative_intensity": null, "raman_active": true, "kinetic_energy": "O 84%, Nb 16%"}, {"frequency_cm-1": 289, "symmetry": "Ag", "relative_intensity": null, "raman_active": true, "kinetic_energy": "Nb 53%, O 46%"}, {"frequency_cm-1": 301, "symmetry": "Bu (⊥ b)", "relative_intensity": 71, "raman_active": false, "kinetic_energy": "Nb 48%, O 40%"}, {"frequency_cm-1": 339, "symmetry": "Bg", "relative_intensity": null, "raman_active": true, "kinetic_energy": "Nb 60%, O 40%", "motion": "stretches Nb–O"}, {"frequency_cm-1": 371, "symmetry": "Ag", "relative_intensity": null, "raman_active": true, "kinetic_energy": "O 89%"}, {"frequency_cm-1": 388, "symmetry": "Bg", "relative_intensity": null, "raman_active": true, "kinetic_energy": "O 99%"}, {"frequency_cm-1": 399, "symmetry": "Au (∥ b)", "relative_intensity": 0, "raman_active": false, "kinetic_energy": "O 100%"}, {"frequency_cm-1": 400, "symmetry": "Bu (⊥ b)", "relative_intensity": 0, "raman_active": false, "kinetic_energy": "O 100%"}, {"frequency_cm-1": 421, "symmetry": "Bu (⊥ b)", "relative_intensity": 0, "raman_active": false, "kinetic_energy": "O 98%"}, {"frequency_cm-1": 423, "symmetry": "Ag", "relative_intensity": null, "raman_active": true, "kinetic_energy": "O 84%, Nb 15%"}, {"frequency_cm-1": 481, "symmetry": "Bu (⊥ b)", "relative_intensity": 17, "raman_active": false, "kinetic_energy": "O 99%", "motion": "stretches Nb–O"}, {"frequency_cm-1": 487, "symmetry": "Au (∥ b)", "relative_intensity": 21, "raman_active": false, "kinetic_energy": "O 99%", "motion": "stretches Nb–O"}, {"frequency_cm-1": 541, "symmetry": "Bu (⊥ b)", "relative_intensity": 74, "raman_active": false, "kinetic_energy": "O 95%", "motion": "stretches Nb–O"}, {"frequency_cm-1": 565, "symmetry": "Ag", "relative_intensity": null, "raman_active": true, "kinetic_energy": "O 90%", "motion": "stretches Nb–O"}, {"frequency_cm-1": 585, "symmetry": "Au (∥ b)", "relative_intensity": 48, "raman_active": false, "kinetic_energy": "O 94%", "motion": "stretches Nb–O"}, {"frequency_cm-1": 600, "symmetry": "Bu (⊥ b)", "relative_intensity": 51, "raman_active": false, "kinetic_energy": "O 93%", "motion": "stretches Nb–O"}, {"frequency_cm-1": 772, "symmetry": "Ag", "relative_intensity": null, "raman_active": true, "kinetic_energy": "O 94%", "motion": "stretches Nb–O"}, {"frequency_cm-1": 784, "symmetry": "Bu (⊥ b)", "relative_intensity": 0, "raman_active": false, "kinetic_energy": "O 100%", "motion": "stretches Nb–O"}]}, "ground_state": {"method": "r²SCAN+U", "program": "dft", "energy_above_hull_meV_per_atom": 0, "magnetic_order": "antiferromagnetic"}, "notes_on_the_results": {"notes": ["Those differ slightly, which adds to the error of any difference between the runs, and can by itself fail a check.", "The field's k-mesh was a little too coarse. So HSE06's response is corrected by half of the change that PBEsol+U shows from that mesh to a converged one, since HSE06's electronic permittivity changed by about that share in our tests. Uncorrected, the mean electronic permittivity is 4.65. In our tests HSE06's electronic permittivity was 5% below the measured one in MnO, and 7 to 25% below PBEsol+U's in four oxides.", "The Born charges, as means over directions and each element's atoms, are 2.78 for Ba, 2.76 for Fe, 6.94 for Nb and −2.78 for O. A line's dipole needn't follow from the mean Born charges, since their principal values run from −5.44 to −1.85 for O.", "The remaining notes are on the crystal's structure and ground state.", "The crystal's structure is within 0.1 Å of space group P-3m1.", "The crystal's relaxation began in space group P-3m1 with 15 atoms in the primitive cell, and didn't keep that symmetry.", "The lowest calculated mixture of competing phases rests on the fitted energy of Fe, with which that metal's compounds are usually off by 0.1 eV for each of its atoms, and seldom by over 0.3. Alloys and other metal-rich compounds of Fe are left out in r²SCAN+U, and one of them might lower the mixture."]}, "run_times": {"this_property": ["r²SCAN+U finite-difference Γ-point phonons with their ground state (30 atoms, 36 k-points, spin-polarised): 36 min on 16 vCPUs (AMD EPYC).", "r²SCAN+U single point with Berry-phase polarisation, 46 runs (30 atoms, 60 k-points, spin-polarised): 25 s to 2.0 min each on 16 vCPUs (AMD EPYC), summing to 70 min.", "HSE06 single point (30 atoms, 12 k-points, spin-polarised): 14 min on 16 vCPUs (AMD EPYC).", "HSE06 DFPT permittivity and Born charges with their ground state (30 atoms, 12 k-points, spin-polarised): 26 min on 32 vCPUs (AMD EPYC).", "PBEsol+U single point, 3 runs (30 atoms, spin-polarised): from 13 s (24 k-points) to 24 s (90 k-points) on 16 vCPUs (AMD EPYC), summing to 51 s.", "PBEsol+U search for the lowest filling of the orbitals (30 atoms, 8 k-points, spin-polarised, light settings): 70 s on 4 vCPUs (AMD EPYC).", "PBEsol+U single point with band energies, 3 runs (30 atoms, 90 k-points, spin-polarised): from 23 s (bands at 15 k-points) to 60 s (bands at 107 k-points) on 16 vCPUs (AMD EPYC), summing to 2.0 min.", "PBEsol+U DFPT permittivity and Born charges with their ground state (30 atoms, 12 k-points, spin-polarised): 2.8 min on 16 vCPUs (AMD EPYC).", "PBEsol+U DFPT permittivity and Born charges with their ground state (30 atoms, 36 k-points, further k-points of its own for the field's response, spin-polarised): 6.7 min on 16 vCPUs (AMD EPYC).", "Together these used 49 vCPU-hours."]}}